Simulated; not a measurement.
{"fragment": "CH3CNC", "formula": "C3H3N", "face": "Rh(111)", "about": "Part of a network of reactions for the thermal atomic layer deposition of Rh on itself. The slab was cut from the crystal at rev-vdW-DF2's lattice (a = 3.811 Å), and is 6.6 Å thick, with its lowest 50% of atoms held. In rev-vdW-DF2's tests of this slab with Cl, CO and an adatom, a finer k-mesh than the energies' moved an energy of adsorption by up to 0.01 eV (0.6%), a wider cell (where the site was the same) by 0.04 eV (2.1%), and more held layers by 0.06 eV (3.0%), where the percentages are of those energies' mean size. The clean slab has no moment in rev-vdW-DF2, but r²SCAN+rVV10 has a magnetic state that is 3 meV an atom lower, which isn't used.", "method": "Plane-wave PAW DFT. rev-vdW-DF2 made the structures and vibrations, from starts that learned potentials proposed, and r²SCAN+rVV10, optB88-vdW and RPBE are single points on those structures. optB88-vdW is close kin to rev-vdW-DF2, so their agreement shows little, and RPBE has no dispersion, so it binds large fragments too weakly. A star marks what is adsorbed. Each fragment is alone in its cell on a clean face, where a film that grows is crowded and rough. Energies are electronic, with no zero-point energy unless they say so. The slab is Rh64, with its lowest 32 atoms held, in a cell of 1.01 nm² by 25 Å, with a dipole correction. Its k-mesh is 2×2 shifted for structures and 3×3 shifted for energies, which are extrapolated from a Gaussian smearing of 0.2 eV. Each energy had a search for lower electronic states. rev-vdW-DF2's also tested for a magnet, and the other methods have spin only where it found one. Free molecules and solids were relaxed in rev-vdW-DF2 too, in cells and meshes of their own, and each method has one cutoff for them and the slab. Atoms count as bonded within 1.22 times the sum of their covalent radii plus 0.1 Å, and hollows of different stacking aren't told apart. Wavenumbers are with the slab held still, so by the reduced mass the stretch of a bond to one of its atoms is too low, by up to about half where that atom is much the lighter.", "search": "The learned potential PET-MAD relaxed 112 starts, which were made by docking it at random sites. It then tried 64 changes to the lowest. Another learned potential relaxed 144 more starts. DFT relaxed 5 of the proposed structures.", "known_errors": ["Against 9 binding energies of H, O and small molecules on Ru, Rh and Ir, derived from measurements, the mean absolute error was 0.33 eV (29% of the mean size) in rev-vdW-DF2, 0.49 (43%) in r²SCAN+rVV10, 0.33 (29%) in optB88-vdW and 0.29 (25%) in RPBE. In rev-vdW-DF2, all of them were too strong. RPBE's error is mostly that of NH₃ and two alkanes, which it binds too weakly or not at all. In rev-vdW-DF2, 7 differences between them of over 0.2 eV (0.61 on average) were 25% off, and 100% had the right sign. So rev-vdW-DF2 missed our pass mark (0.2 eV and 25%, with differences under 50% off and 85% right in sign). Trends between faces are barely tested. No measured case had a halogen, a precursor or a large ligand, or was on Mo or a compound.", "A random 75 early fragments were searched again, about three times as hard and from another seed. In rev-vdW-DF2 that found a state over 0.1 eV lower (3% of a mean formation energy) in 6 of them, by at most 0.8 eV. The larger ones among them had had about 50 to 65 starts on PET-MAD, where later ones have 112."], "first_starts_that_became_something_else_on_PET-MAD": {"CH3C(C)N*": 1}, "formation_energy_eV": {"reaction": "3 CH4(g) + NH3(g) → CH3CNC* + 6 H2(g)", "rev-vdW-DF2": 3.75, "r²SCAN+rVV10": 4.11, "optB88-vdW": 3.75, "RPBE": 4.99, "range": "1.24 eV, 30% of their mean size (0.36 eV without RPBE)", "signs": "agree"}, "in_rev-vdW-DF2": {"bonded": "C to 3 Rh; C to 1 Rh", "bonds_to_the_slab_Å": {"C1–Rh(s)": [1.99, 2.0, 2.0], "C3–Rh(s)": [1.99]}, "own_bonds_Å": {"C1–N2": 1.35, "N2–C3": 1.33, "C3–C4": 1.49, "C4–H5": 1.1, "C4–H6": 1.1, "C4–H7": 1.1}, "bader_charge_e": -0.35, "bader_charges_e": {"C1": 0.16, "N2": -1.09, "C3": 0.43, "C4": 0.02, "H5": 0.04, "H6": 0.04, "H7": 0.04}, "work_function_eV": {"clean": 5.43, "with_it": 5.13}, "d_band_centre_of_the_bonded_atoms_when_clean_eV": -1.77, "largest_move_of_a_slab_atom_Å": 0.27, "wavenumbers_cm-1": "34 60 173 196 239 380 405 437 498 574 890 967 1056 1142 1249 1328 1397 1409 2934 2992 3020", "poses_and_their_eV_above_it_on_the_structures_mesh": [["C to 3 Rh; C to 1 Rh", 0.0], ["C to 3 Rh; C to 1 Rh", 0.05], ["C to 3 Rh; N to 1 Rh; C to 2 Rh", 0.09], ["C to 3 Rh; N to 1 Rh; C to 2 Rh", 0.18]], "structure_Å": "C1 0.00 0.00 1.20; N2 -0.04 -0.79 2.30; C3 -0.07 -2.11 2.09; C4 -0.13 -3.01 3.28; H5 -1.03 -3.65 3.21; H6 0.73 -3.69 3.28; H7 -0.16 -2.43 4.21; Rh(s) -1.46 -0.63 -0.01; Rh(s) 1.44 -0.64 -0.01; Rh(s) -0.01 1.71 0.17; Rh(s) -0.01 -2.92 0.27"}, "run_times": ["a search for a fragment's poses with the learned potential PET-MAD (71 atoms): 370 s on 16 vCPUs (AMD EPYC).", "relaxations with a learned potential, and not DFT (71 atoms): 14 s on one shared H100.", "rev-vdW-DF2 relaxation of a slab, 6 runs (64 to 71 atoms): 27 to 470 s each on 16 vCPUs (AMD EPYC, Intel Xeon).", "rev-vdW-DF2 single point on a slab, with a search for lower electronic states, 3 runs (64 to 71 atoms): 18 to 311 s each on 16 vCPUs (AMD EPYC).", "r²SCAN+rVV10 single point on a slab, with a search for lower electronic states, 2 runs (64 to 71 atoms): 101 to 231 s each on 16 vCPUs (AMD EPYC, Intel Xeon).", "optB88-vdW single point on a slab, with a search for lower electronic states, 2 runs (64 to 71 atoms): 40 to 80 s each on 16 vCPUs (AMD EPYC).", "RPBE single point on a slab, with a search for lower electronic states, 2 runs (64 to 71 atoms): 29 to 42 s each on 16 vCPUs (AMD EPYC).", "rev-vdW-DF2 force constants of an adsorbate by finite differences in the DFT code, 2 runs (71 atoms): 397 to 878 s each on 16 vCPUs (AMD EPYC, Intel Xeon)."]}